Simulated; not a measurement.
{"formula": "V2GeC", "space_group": "P6_3/mmc", "property": "the elastic constants, and the bulk, shear and Young's moduli, in HSE06", "method": {"name": "small strains in HSE06, starting from the crystal as relaxed in HSE06", "program": "dft", "run_in": "HSE06", "in_general": "The crystal is relaxed in HSE06, with D3 dispersion if its ground state is in HSE06+D3 or has layers, chains or molecules, and strained slightly along each independent direction, in its magnetic order. Each cell's atoms are relaxed on a coarse k-mesh, and r²SCAN's change of stress on a fine one corrects for that, except in magnetic, correlated or nearly gapless insulators. The moduli are Hill's means at 0 K. The DFT code relaxes the crystal and each strained cell's atoms, and gives the stresses. Our own scripts combine them and fit the constants.", "caveats": ["Those differ slightly, which adds to the error of any difference between the runs, and can by itself fail a check."]}, "caution": "Some of these results are doubtful; see the notes after them.", "values": {"bulk_modulus_in_HSE06_in_GPa": null, "shear_modulus_in_HSE06_in_GPa": null, "Young's_modulus_in_HSE06_in_GPa": null}, "structure": {"cell": {"a": 2.992, "c": 11.83}, "sites": [["V", "4f", "1/3", "2/3", 0.5894], ["Ge", "2c", "1/3", "2/3", 0.25], ["C", "2a", 0, 0, 0]], "relaxed_in": "HSE06", "starting_structure": "a calculated one from the Materials Project"}, "notes_on_the_results": {"notes": ["There are no reliable elastic constants in HSE06. A strained cell lies 2.4 meV per atom lower than it would if its stress were linear in the strain, so the stresses give no reliable elastic constants. That can happen where a strain lets an open shell's orbitals or spins settle into another state, or where the crystal is near an instability.", "A linear fit to the stresses all the same gives, in GPa, C₁₁ = 335, C₁₂ = 140, C₁₃ = 167, C₃₃ = 338, C₄₄ = 190 (atoms relaxed under strains of about 2%, x along a and y in the plane of a and b). Hill's mean of those gives a bulk modulus of 217 GPa and a shear modulus of 123 GPa. These numbers may be far off, and don't count as results."]}, "run_times": {"this_calculation": ["r²SCAN relaxation in a fixed cell for the elastic constants, 10 runs (8 atoms, 3,174 k-points, spin-polarised): from 35 s (3 steps) to 13 min (4 steps) on 16 vCPUs, summing to 42 min.", "r²SCAN relaxation in a fixed cell for the elastic constants, with its SCF unconverged, 2 runs (8 atoms, 3,174 k-points, spin-polarised): 6.2 to 20 min each on 16 vCPUs.", "HSE06 relaxation in a fixed cell for the elastic constants, 8 runs (8 atoms, 128 k-points, spin-polarised): from 2.2 min (5 steps) to 16 min (4 steps) on 16 vCPUs, summing to 37 min.", "r²SCAN single point for the elastic constants, 13 runs (8 atoms): from 3 s (128 k-points) to 15 s (243 k-points, spin-polarised) on 4 vCPUs, summing to 91 s.", "r²SCAN single point for the elastic constants, 3 runs (8 atoms, 3,174 k-points): 13 s each on 4 vCPUs (AMD EPYC), summing to 39 s.", "r²SCAN single point for the elastic constants, 4 runs (8 atoms, 3,174 k-points, spin-polarised): 97 s to 2.2 min each on 16 vCPUs (AMD EPYC), summing to 7.6 min.", "HSE06 single point for the elastic constants, 4 runs (8 atoms, 243 k-points): from 39 s to 10 min (spin-polarised) on 16 vCPUs, summing to 16 min.", "Together these used 34 vCPU-hours."]}}